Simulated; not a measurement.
{"property": "formation energy and charge levels of a defect in a 2D semiconductor or insulator", "host": "monolayer SnSe (puckered)", "formula": "SnSe", "defect": "the atoms of NH on a site of Se", "symbol": "NH_Se", "series": ["Groups on a site of Se, in monolayer SnSe, with what is put in changing", "Monolayers with NH on the site of an anion, with the host changing"], "method": "Plane-wave PAW DFT in our DFT code, on a free-standing monolayer that repeats only in its plane, with no symmetry and no vibrations. r²SCAN+rVV10 made 98 rough relaxations in a cell of 48 sites at one k-point, from different sites, remade bonds, random moves and net spins, and from the lowest neutral shapes among 120 relaxations in a learned potential. The search had no starts from the learned potential PET-MAD. In 3,051 other cases its starts gave a neutral form over 0.1 eV (4% of a typical gap) below the other first starts' in 1.0%, and such a form of another defect in 2.4%. That test covered only neutral states. r²SCAN+rVV10 relaxed the lowest few at each charge in the main cell of 100 sites at Γ, and HSE06, which has no dispersion here, relaxed the lowest few of those, and each charge's shape at the next. r²SCAN+rVV10 also tried HSE06's lowest. rev-vdW-DF2 relaxed only r²SCAN+rVV10's lowest, or failing that HSE06's. Each of these three functionals has its own lattice, which is held. Forces were brought under 0.025 eV/Å. The charges from −2 to +2 were tried. The screened hybrid is a single point on HSE06's structure. It is r²SCAN with a share of exact exchange that follows the sheet's calculated screening, from 7% at short range to 100% at long range. Spin–orbit coupling is only in the values that name it, which are single points with any moment along the normal. Each listed charge's lowest state in the main cell was tested by our DFT code's search for lower electronic states. A charged cell is corrected to a lone defect by our own form of the dielectric-slab correction (after Komsa and others, Phys. Rev. X 4, 031044), with r²SCAN+rVV10's static polarisabilities and the far atoms' potentials.", "lab_check_and_known_error": "This kind missed its lab check for levels, sites and ionisation energies, and passed it for the type of doping. The levels were measured by tunnelling in Mo and W dichalcogenides on substrates, while these sheets are free, and are themselves uncertain by 0.1 to 0.35 eV. With spin–orbit shifts added, HSE06's one-electron levels missed 21 measured depths by 0.30 eV on average (14% of the gap, against a mark of 10%), mostly by being shallower, and ordered 87% of clearly different pairs rightly. Its charge transition levels missed 12 by 0.29 eV (15%), the screened hybrid's by 0.27 (14%), and both ordered only 55% rightly. HSE06 had the measured type of doping in 24 of 26 cases, and the site, shape or spin in 10 of 14, some of them measured on thicker crystals, and two hosts' ionisation energies missed by 3% on average. Before doubtful measurements were set aside those were 25 of 29, 10 of 15 and, for three hosts, 6%. No formation energy was checked against a measurement. In r²SCAN+rVV10, and mostly in Mo and W dichalcogenides, a cell about twice as large moved formation energies and levels by 0.02 eV on average (under 1% of the mean energy or gap), though a shallow carrier's can move by 0.2. In that functional VASP repeated 49 formation energies to 0.02 eV on average (0.7% of their mean size), and 99 levels to under 0.01 eV (0.3% of the gap). In 59 cases from across this kind, a search with three times the starts found an HSE06 state that was over 0.1 eV lower (4% of a typical gap) at 10 of 195 charges, by up to 0.85 eV, though at none in a Mo or W dichalcogenide.", "definitions": "A defect counts as named while its guests stay near their sites and no other atom leaves its own by most of a bond. Other defects of the same atoms, such as swaps, weren't searched in full. Charge transition levels are thermodynamic, between the lowest shapes and spins found at each charge, and include the weakly screened energy of charging a sheet in vacuum. Of the band gaps, only the screened hybrid's and G₀W₀'s have that energy too, so a level just beyond another method's edge (a negative depth) can be inside a free sheet's gap. The screened hybrid's depths can be a few tenths of an eV too large, as its gap is mostly wider than G₀W₀'s and lacks spin–orbit coupling. A substrate or a dielectric would narrow the gap, and make donors and acceptors shallower. A carrier spreads over the cell if its mean weight on the outer half of the atoms is over 60% of that on all. A charge that is only such a carrier isn't counted, and a method that doesn't hold a charge has no value for its levels. A defect that is positive at mid-gap acts as a donor, and one that is negative as an acceptor, while a neutral one may still be a deep trap. There two charges are given where a level lies within 0.1 eV, and a neutral defect's spread carrier counts as given up. The screening length is 2π times the in-plane polarisability. One-electron levels are Kohn–Sham eigenvalues above that method's valence band, aligned by the far atoms with no charge correction. They're among the ten bands on either side of the last filled one, less those that spread over the cell. Without spin or spin–orbit coupling each holds two electrons. HSE06's solid reservoirs have r²SCAN+rVV10's cells, which are scaled to its own minimum unless they hold layers, chains or molecules. In a limit that is rich in one of the host's elements, the monolayer sets the other's, and no further compound is considered. A method in which the monolayer is unstable against its elements has no such limits. Heights count from the bent sheet, and nearest atoms are in Å from the defect's middle, with z along the normal. Moments are Hirshfeld's. A small v is a vacancy.", "notes": ["NH_Se(+2) fits the model of its charge poorly, so its correction is less sure.", "NH_Se(-2) fits the model of its charge poorly, so its correction is less sure.", "In the screened hybrid the charge +2 is stable over less than 0.15 eV, which is within the method's error.", "In the screened hybrid the charge -2 is stable over less than 0.15 eV, which is within the method's error."], "host_values": {"lattice_constants_Å": {"HSE06": [4.196, 4.51], "r²SCAN+rVV10": [4.168, 4.492], "rev-vdW-DF2": [4.267, 4.393]}, "bonds_in_HSE06_Å": {"Sn–Se": [2.69, 2.82]}, "band_gap_eV": {"HSE06": 1.6, "screened hybrid": 2.19, "r²SCAN+rVV10": 1.39, "rev-vdW-DF2": 1.01, "r²SCAN+rVV10 with spin–orbit coupling": 1.3, "G₀W₀ from r²SCAN, on HSE06's structure": 2.22}, "valence_band_from_the_vacuum_eV": {"HSE06": -4.77, "screened hybrid": -5.08, "r²SCAN+rVV10": -4.65, "rev-vdW-DF2": -4.53, "r²SCAN+rVV10 with spin–orbit coupling": -4.64}, "static_screening_length_in_r²SCAN+rVV10_Å": 116.7, "carriers_trapped_by_the_perfect_sheet": {"about": "In the same cells and methods, the sheet with no defect was searched for a pair of holes or of electrons that traps itself, from joined atoms and broken bonds, and in HSE06 for a single carrier, from a few distortions. A positive depth means that they are lower trapped than in the band, and a negative one that the state is metastable. No barrier to trapping was calculated, and none of this was checked against a measurement.", "states": [{"carriers": "two electrons", "structure_in_HSE06": "Of the host's atoms, these have drawn together: Se–Sn from 3.37 to 2.87 Å, Se–Sn from 3.37 to 2.95 Å and Sn–Sn from 4.20 to 3.13 Å. Of the host's atoms, these have drawn apart: Se–Sn from 2.82 to 3.43 Å (×2). The sheet bends by 0.4 Å across the cell.", "transition": "(0/-2)", "below_the_conduction_band_eV": {"HSE06": -0.22, "screened hybrid": 0.1, "r²SCAN+rVV10": -0.31}}]}, "formation_energy_eV_per_formula_unit": {"HSE06": -0.79, "r²SCAN+rVV10": -0.65, "rev-vdW-DF2": -0.69}}, "formation_energy_when_neutral_eV": {"from N₂ gas, H₂ gas and solid Se (P3_121)": {"HSE06": 1.13, "r²SCAN+rVV10": 0.8, "rev-vdW-DF2": 0.89}, "on the two limits": "They are lower bounds, since a guest's own compounds with the host's elements may form first, which can raise them by several eV.", "Sn-rich, with N from N₂ gas and H from H₂ gas": {"HSE06": 0.34, "r²SCAN+rVV10": 0.15, "rev-vdW-DF2": 0.2}, "Se-rich, with N from N₂ gas and H from H₂ gas": {"HSE06": 1.13, "r²SCAN+rVV10": 0.8, "rev-vdW-DF2": 0.89}}, "charge_with_the_Fermi_level_at_mid_gap": {"HSE06": "0", "screened hybrid": "0", "r²SCAN+rVV10": "0", "rev-vdW-DF2": "0"}, "charges_stable_within_the_gap": {"HSE06": [0], "screened hybrid": [2, 0, -2]}, "charge_transition_levels": [{"transition": "(+2/+1)", "caution": "Some of these results are doubtful; see the notes after them.", "from_the_vacuum_eV": {"HSE06": -4.81, "screened hybrid": -4.9}, "above_the_valence_band_eV": {"HSE06": -0.04, "screened hybrid": 0.18}, "below_the_conduction_band_eV": {"HSE06": 1.64, "screened hybrid": 2.01}, "notes_on_the_results": {"caution": ["At the charge +2 the carrier is lower when spread over the cell in r²SCAN+rVV10, where a higher state that holds it is counted. At the charge +1 the carrier is lower when spread over the cell in HSE06, where a higher state that holds it is counted. In HSE06 the charge +1 is never the lowest (negative U)."]}}, {"transition": "(+1/0)", "caution": "Some of these results are doubtful; see the notes after them.", "from_the_vacuum_eV": {"HSE06": -5.15, "screened hybrid": -5.21}, "above_the_valence_band_eV": {"HSE06": -0.37, "screened hybrid": -0.13}, "below_the_conduction_band_eV": {"HSE06": 1.97, "screened hybrid": 2.32}, "notes_on_the_results": {"caution": ["At the charge +1 the carrier is lower when spread over the cell in HSE06, where a higher state that holds it is counted. In HSE06 the charge +1 is never the lowest (negative U)."]}}, {"transition": "(0/-1)", "caution": "Some of these results are doubtful; see the notes after them.", "from_the_vacuum_eV": {"HSE06": -2.98, "screened hybrid": -3.03, "r²SCAN+rVV10": -3.02, "r²SCAN+rVV10 with spin–orbit coupling": -3.04}, "above_the_valence_band_eV": {"HSE06": 1.79, "screened hybrid": 2.05, "r²SCAN+rVV10": 1.63, "r²SCAN+rVV10 with spin–orbit coupling": 1.61}, "below_the_conduction_band_eV": {"HSE06": -0.19, "screened hybrid": 0.14, "r²SCAN+rVV10": -0.24, "r²SCAN+rVV10 with spin–orbit coupling": -0.3}, "notes_on_the_results": {"caution": ["In HSE06 and the screened hybrid the perfect sheet's own level for trapped electrons is deeper than this one or within 0.2 eV of it, so in this step the defect holds them little better, if at all. At the charge -1 the carrier is lower when spread over the cell in HSE06 and r²SCAN+rVV10, where a higher state that holds it is counted. In HSE06 the charge -1 is never the lowest (negative U)."]}}, {"transition": "(-1/-2)", "caution": "Some of these results are doubtful; see the notes after them.", "from_the_vacuum_eV": {"HSE06": -3.17, "screened hybrid": -3.21, "r²SCAN+rVV10": -3.22, "r²SCAN+rVV10 with spin–orbit coupling": -3.24}, "above_the_valence_band_eV": {"HSE06": 1.6, "screened hybrid": 1.87, "r²SCAN+rVV10": 1.43, "r²SCAN+rVV10 with spin–orbit coupling": 1.41}, "below_the_conduction_band_eV": {"HSE06": 0.0, "screened hybrid": 0.32, "r²SCAN+rVV10": -0.04, "r²SCAN+rVV10 with spin–orbit coupling": -0.11}, "notes_on_the_results": {"caution": ["At the charge -1 the carrier is lower when spread over the cell in HSE06 and r²SCAN+rVV10, where a higher state that holds it is counted. In HSE06 the charge -1 is never the lowest (negative U)."]}}, {"transition": "(+2/0)", "caution": "Some of these results are doubtful; see the notes after them.", "from_the_vacuum_eV": {"HSE06": -4.98, "screened hybrid": -5.05, "r²SCAN+rVV10": -5.04, "r²SCAN+rVV10 with spin–orbit coupling": -5.04}, "above_the_valence_band_eV": {"HSE06": -0.21, "screened hybrid": 0.03, "r²SCAN+rVV10": -0.38, "r²SCAN+rVV10 with spin–orbit coupling": -0.4}, "below_the_conduction_band_eV": {"HSE06": 1.81, "screened hybrid": 2.16, "r²SCAN+rVV10": 1.77, "r²SCAN+rVV10 with spin–orbit coupling": 1.7}, "notes_on_the_results": {"caution": ["At the charge +2 the carrier is lower when spread over the cell in r²SCAN+rVV10, where a higher state that holds it is counted."]}}, {"transition": "(0/-2)", "from_the_vacuum_eV": {"HSE06": -3.08, "screened hybrid": -3.12, "r²SCAN+rVV10": -3.12, "rev-vdW-DF2": -3.25, "r²SCAN+rVV10 with spin–orbit coupling": -3.14}, "above_the_valence_band_eV": {"HSE06": 1.7, "screened hybrid": 1.96, "r²SCAN+rVV10": 1.53, "rev-vdW-DF2": 1.28, "r²SCAN+rVV10 with spin–orbit coupling": 1.51}, "below_the_conduction_band_eV": {"HSE06": -0.1, "screened hybrid": 0.23, "r²SCAN+rVV10": -0.14, "rev-vdW-DF2": -0.27, "r²SCAN+rVV10 with spin–orbit coupling": -0.21}, "notes_on_the_results": {"caution": ["In HSE06 and the screened hybrid the perfect sheet's own level for trapped electrons is deeper than this one or within 0.2 eV of it, so in this step the defect holds them little better, if at all."]}}], "agreement_of_the_methods": "HSE06, r²SCAN+rVV10 and rev-vdW-DF2 agree on the sign of the formation energy from the elements, and span 0.33 eV, or 29% of the largest. HSE06, screened hybrid, r²SCAN+rVV10 and rev-vdW-DF2 agree on its charge at mid-gap. From the vacuum, the 2 functionals' (+2/+1) levels span 0.09 eV, or 6% of HSE06's gap. From the vacuum, the 2 functionals' (+1/0) levels span 0.06 eV, or 4% of HSE06's gap. From the vacuum, the 3 functionals' (0/-1) levels span 0.05 eV, or 3% of HSE06's gap. From the vacuum, the 3 functionals' (-1/-2) levels span 0.05 eV, or 3% of HSE06's gap. From the vacuum, the 3 functionals' (+2/0) levels span 0.07 eV, or 4% of HSE06's gap. From the vacuum, the 4 functionals' (0/-2) levels span 0.17 eV, or 11% of HSE06's gap.", "states": [{"charge": 2, "method": "HSE06", "net_spin_μB": 0, "structure": "One N lies 0.61 Å inwards and 0.99 Å sideways from a site of Se, with 1 H at 1.02 Å and 3 Sn at 2.17 and 2.25 (×2) Å. From it, that site's other neighbours are 1 Sn at 4.32 Å. One H lies 0.80 Å sideways from a site of Se, with 1 N at 1.02 Å. Of the host's atoms, these have drawn together: Se–Sn from 3.37 to 2.75 Å, Se–Sn from 3.37 to 2.82 Å and Se–Sn from 3.37 to 2.94 Å. Of the host's atoms, these have drawn apart: Se–Sn from 2.82 to 3.48 Å. The sheet bends by 0.5 Å across the cell.", "Bader_charges_e": ["N -1.44", "H +0.34"], "one_electron_levels_in_the_gap_eV": {"HSE06": ["1.15: empty, 47% on Se, 46% on Sn, 5% on N"], "r²SCAN+rVV10 with spin–orbit coupling": ["0.71 (×2): empty"]}, "charge_correction_eV": 1.69, "nearest_atoms": ["N -0.40 0.10 0.28", "H 0.40 -0.10 0.89", "Sn -1.34 1.98 1.07", "Sn -1.75 -1.61 0.26", "Sn 0.32 0.31 -1.83", "Sn 2.52 -1.82 1.26", "Sn 2.71 2.88 1.39", "Se -3.56 0.37 0.85", "Se 0.11 -3.38 0.96", "Se -1.82 -1.55 -2.28", "Se 2.50 -1.46 -1.40", "Se -1.67 2.93 -1.44", "Se 2.42 2.93 -1.27"]}, {"charge": 1, "method": "HSE06", "net_spin_μB": 1, "structure": "One N lies 0.53 Å inwards and 0.90 Å sideways from a site of Se, with 1 H at 1.02 Å and 3 Sn at 2.20, 2.24 and 2.26 Å. From it, that site's other neighbours are 1 Sn at 4.19 Å. One H lies 0.07 Å outwards and 0.56 Å sideways from a site of Se, with 1 N at 1.02 Å. Of the host's atoms, these have drawn together: Se–Sn from 3.37 to 2.81 Å. The sheet bends by 0.3 Å across the cell.", "largest_moments_μB": ["Sn 0.25", "Se 0.12", "Se 0.10", "N 0.09", "Se 0.07"], "Bader_charges_e": ["N -1.44", "H +0.34"], "one_electron_levels_in_the_gap_eV": {"HSE06": ["0.46: down, empty, 50% on Se, 42% on Sn, 7% on N"]}, "charge_correction_eV": 0.42, "nearest_atoms": ["N -0.40 0.03 0.51", "H 0.40 -0.03 1.14", "Sn 0.25 0.11 -1.59", "Sn -1.48 1.87 1.18", "Sn -1.67 -1.82 0.75", "Sn 2.50 -2.10 1.39", "Sn 2.70 2.70 1.41", "Se -1.86 -1.80 -1.87", "Se -3.81 0.37 0.97", "Se 2.46 -1.63 -1.25", "Se -1.72 2.74 -1.37", "Se 0.27 -3.78 1.08", "Se 2.40 2.75 -1.24"]}, {"charge": 0, "method": "HSE06", "net_spin_μB": 0, "structure": "One N lies 0.56 Å inwards and 0.49 Å sideways from a site of Se, with 1 H at 1.02 Å and 3 Sn at 2.19 and 2.27 (×2) Å. One H lies 0.10 Å outwards and 0.28 Å sideways from a site of Se, with 1 N at 1.02 Å. Around a taken site of Se, Sn–Sn has closed from 4.20 to 3.58 Å. The sheet bends by 0.1 Å across the cell.", "Bader_charges_e": ["N -1.46", "H +0.33"], "one_electron_levels_in_the_gap_eV": {"HSE06": [], "r²SCAN+rVV10 with spin–orbit coupling": []}, "nearest_atoms": ["N 0.00 0.38 0.57", "H 0.00 -0.38 1.25", "Sn 0.00 -0.34 -1.49", "Sn 1.79 1.63 1.17", "Sn -1.79 1.64 1.17", "Sn -2.08 -2.79 1.42", "Sn 2.08 -2.80 1.42", "Se 2.09 2.21 -1.44", "Se -2.10 2.21 -1.44", "Se 2.02 -2.33 -1.21", "Se -2.02 -2.33 -1.22", "Se 0.00 4.39 1.06", "Se -4.12 -0.12 1.13", "Se 4.12 -0.12 1.13"], "next_states_found": [{"higher_by_eV": {"HSE06": 0.07}, "net_spin_μB": 0, "structure": "One N lies 0.58 Å inwards and 0.80 Å sideways from a site of Se, with 1 H at 1.02 Å and 3 Sn at 2.19, 2.24 and 2.26 Å. From it, that site's other neighbours are 1 Sn at 3.95 Å. One H lies 0.37 Å sideways from a site of Se, with 1 N at 1.02 Å. Of the host's atoms, these have drawn together: Se–Sn from 3.37 to 2.74 Å, Se–Sn from 3.37 to 2.81 Å (×2), Se–Sn from 3.37 to 2.82 Å (×2), Se–Sn from 3.37 to 2.83 Å (×3) and Se–Sn from 3.37 to 2.88 Å. Of the host's atoms, these have drawn apart: Se–Sn from 2.82 to 3.33 Å, Se–Sn from 2.82 to 3.37 Å, Se–Sn from 2.82 to 3.38 Å, Se–Sn from 2.82 to 3.39 Å and Se–Sn from 2.82 to 3.41 Å, among others. The sheet bends by 0.1 Å across the cell."}]}, {"charge": -1, "method": "HSE06", "net_spin_μB": 1, "structure": "One N lies 0.50 Å inwards and 0.85 Å sideways from a site of Se, with 1 H at 1.02 Å and 3 Sn at 2.17, 2.23 and 2.27 Å. From it, that site's other neighbours are 1 Sn at 3.75 Å. One H lies 0.07 Å outwards and 0.45 Å sideways from a site of Se, with 1 N at 1.02 Å. Around a taken site of Se, Sn–Sn has closed from 4.20 to 3.66 Å. Of the host's atoms, these have drawn apart: Se–Sn from 2.82 to 3.34 Å.", "largest_moments_μB": ["Sn 0.43", "Sn 0.08"], "Bader_charges_e": ["N -1.49", "H +0.33"], "one_electron_levels_in_the_gap_eV": {"HSE06": ["0.96: up, filled, 65% on Sn, 25% on Se, 8% on H"], "r²SCAN+rVV10 with spin–orbit coupling": ["0.85: filled"]}, "charge_correction_eV": 0.44, "nearest_atoms": ["N -0.42 -0.03 0.72", "H 0.42 0.03 1.31", "Sn 0.14 -0.01 -1.37", "Sn -1.47 1.83 1.35", "Sn -1.64 -1.87 1.26", "Sn 2.36 2.37 1.50", "Sn 2.45 -2.23 1.46", "Se -1.96 -1.95 -1.44", "Se -3.92 0.36 1.16", "Se -1.76 2.66 -1.22", "Se 2.38 -1.75 -1.17", "Se 2.39 2.70 -1.16", "Se 0.34 -4.01 1.18", "Se 4.48 0.50 1.29"]}, {"charge": -2, "method": "HSE06", "net_spin_μB": 0, "structure": "One N lies 0.67 Å inwards and 0.61 Å sideways from a site of Se, with 1 H at 1.03 Å and 3 Sn at 2.18 and 2.25 (×2) Å. One H lies 0.06 Å inwards and 0.18 Å sideways from a site of Se, with 1 N at 1.03 Å. Around a taken site of Se, Sn–Sn has closed from 4.20 to 3.57 Å. Of the host's atoms, these have drawn together: Se–Sn from 3.37 to 2.96 Å (×2) and Sn–Sn from 4.20 to 3.09 Å. Of the host's atoms, these have drawn apart: Se–Sn from 2.82 to 3.60 Å (×2). The sheet bends by 0.3 Å across the cell.", "Bader_charges_e": ["N -1.48", "H +0.33"], "one_electron_levels_in_the_gap_eV": {"HSE06": ["0.75: filled, 69% on Sn, 23% on Se, 7% on H"], "r²SCAN+rVV10 with spin–orbit coupling": ["0.71 (×2): filled"]}, "charge_correction_eV": 1.76, "nearest_atoms": ["N 0.00 0.40 0.64", "H 0.00 -0.40 1.30", "Sn 0.00 -0.48 -1.36", "Sn 1.79 1.62 1.23", "Sn -1.79 1.62 1.23", "Sn 1.55 -2.72 1.90", "Sn -1.55 -2.72 1.91", "Se 2.11 2.12 -1.40", "Se -2.11 2.12 -1.40", "Se -1.92 -2.43 -0.75", "Se 1.93 -2.43 -0.77", "Se 0.00 4.34 1.06", "Se 4.10 -0.17 1.34", "Se -4.10 -0.17 1.34"], "next_states_found": [{"higher_by_eV": {"HSE06": 0.08}, "net_spin_μB": 0, "structure": "One N lies 0.47 Å inwards and 0.81 Å sideways from a site of Se, with 1 H at 1.02 Å and 3 Sn at 2.15, 2.22 and 2.25 Å. From it, that site's other neighbours are 1 Sn at 3.77 Å. One H lies 0.81 Å sideways from a site of Se, with 1 N at 1.02 Å. Around a taken site of Se, Sn–Sn has closed from 4.20 to 3.69 Å. Of the host's atoms, these have drawn together: Se–Sn from 3.37 to 2.85 Å, Se–Sn from 3.37 to 2.96 Å and Sn–Sn from 4.20 to 3.02 Å. Of the host's atoms, these have drawn apart: Se–Sn from 2.82 to 3.37 Å, Se–Sn from 2.82 to 3.56 Å and Se–Sn from 2.82 to 3.65 Å. The sheet bends by 0.3 Å across the cell."}]}], "lowest_neutral_shapes_of_the_search": [{"method": "r²SCAN+rVV10, roughly, in the small cell", "above_the_lowest_eV": 0.0, "net_spin_μB": 0, "structure": "One N lies 0.54 Å inwards and 0.43 Å sideways from a site of Se, with 1 H at 1.02 Å and 3 Sn at 2.19, 2.26 and 2.28 Å. One H lies 0.10 Å outwards and 0.36 Å sideways from a site of Se, with 1 N at 1.02 Å. Around a taken site of Se, Sn–Sn has closed from 4.17 to 3.55 Å."}, {"method": "r²SCAN+rVV10, roughly, in the small cell", "above_the_lowest_eV": 0.34, "net_spin_μB": 0, "structure": "One N lies 0.47 Å inwards and 0.71 Å sideways from a site of Se, with 1 H at 1.02 Å and 3 Sn at 2.18, 2.24 and 2.32 Å. From it, that site's other neighbours are 1 Sn at 3.98 Å. One H lies 0.11 Å outwards and 0.36 Å sideways from a site of Se, with 1 N at 1.02 Å. Around a taken site of Se, Sn–Sn has closed from 4.23 to 3.70 Å. Of the host's atoms, these have drawn together: Se–Sn from 3.36 to 2.83 Å. Of the host's atoms, these have drawn apart: Se–Sn from 2.81 to 3.35 Å."}, {"method": "r²SCAN+rVV10, roughly, in the small cell", "above_the_lowest_eV": 0.75, "net_spin_μB": 0, "structure": "One N lies 0.84 Å inwards and 0.61 Å sideways from a site of Se, with 1 H at 1.03 Å and 3 Sn at 2.23 and 2.27 (×2) Å. One H lies 0.24 Å from the sheet's middle plane, leaning from its nearest atom, with 1 N at 1.03 Å. Around a taken site of Se, Sn–Sn has closed from 4.17 to 3.61 Å."}, {"method": "r²SCAN+rVV10, roughly, in the small cell", "above_the_lowest_eV": 1.92, "net_spin_μB": 0, "structure": "One N lies 0.52 Å inwards and 0.35 Å sideways from a site of Se, with 3 Sn at 2.10, 2.12 and 2.14 Å. One H lies 1.07 Å beyond the sheet's outer plane of atoms, leaning from its nearest atom, with 1 Sn at 1.71 Å. Around a taken site of Se, Sn–Sn has closed from 4.17 to 3.28 Å, Sn–Sn has closed from 4.23 to 3.58 Å and Sn–Sn has closed from 4.23 to 3.59 Å."}], "run_times": ["r²SCAN+rVV10 single point in our DFT code (48 atoms): 23 s on 4 vCPUs (AMD EPYC).", "r²SCAN+rVV10 rough relaxations of the search, up to eight in turn, in our DFT code, 19 runs (49 atoms): 80 to 1,572 s each on 4 vCPUs (AMD EPYC 9755).", "relaxations with a learned potential, and not DFT (49 atoms): 7 s on one shared H100.", "r²SCAN+rVV10 single point in our DFT code, 6 runs (100 to 101 atoms): 50 to 335 s each on 16 vCPUs (AMD EPYC, AMD EPYC 9755).", "r²SCAN+rVV10 relaxation in our DFT code, 12 runs (101 atoms): 258 to 1,672 s each on 16 vCPUs (AMD EPYC 9755, Intel Xeon 6975P-C).", "HSE06 single point in our DFT code (100 atoms): 19 s on one H200.", "HSE06 relaxation in our DFT code, 16 runs (101 atoms): 18 to 43 s each on one H100.", "HSE06 search for a lower electronic state in our DFT code, 7 runs (101 atoms): 50 to 89 s each on one H100.", "r²SCAN+rVV10 search for a lower electronic state in our DFT code, 2 runs (101 atoms): 649 to 801 s each on 16 vCPUs (AMD EPYC 9755).", "screened hybrid single point in our DFT code (100 atoms): 42 s on one H200.", "screened hybrid single point with a search for a lower electronic state in our DFT code, 5 runs (101 atoms): 67 to 152 s each on one H100.", "rev-vdW-DF2 single point in our DFT code (100 atoms): 72 s on 16 vCPUs (Intel Xeon).", "rev-vdW-DF2 relaxation with a search for a lower electronic state in our DFT code, 5 runs (101 atoms): 356 to 860 s each on 16 vCPUs (AMD EPYC 9755).", "r²SCAN+rVV10 spin–orbit single point in our DFT code (100 atoms): 14 s on one H200.", "r²SCAN+rVV10 spin–orbit single point with a search for a lower electronic state in our DFT code, 4 runs (101 atoms): 16 to 47 s each on one H100.", "r²SCAN+rVV10 search for a lower electronic state in our DFT code, in which at least one calculation stopped for want of memory, 2 runs (101 atoms): 339 to 416 s each on 16 vCPUs (AMD EPYC 9755).", "r²SCAN+rVV10 search for a lower electronic state in our DFT code, 2 runs (101 atoms): 15 to 17 s each on one H100."]}